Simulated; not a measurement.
{"formula": "As2S3", "space_group": "P-1", "property": "phonon spectrum", "method": {"name": "harmonic phonons by finite displacements in r²SCAN+rVV10", "program": "The DFT code for the forces and phonopy 4.13 for the interpolation, with our own scripts for the force constants and sums", "known_error": "In our tests of r²SCAN on insulators without moments, the highest optical frequency at Γ, without any longitudinal shift, was typically 1.3% from the measured one (91 crystals) and the entropy at 298 K 1.2% (62), with nine in ten within about 6 and 4%, but one soft polar mode was 30% too low."}, "notes": ["The force constants are from frozen waves at 8 distinct wavevectors, on a superlattice that is at least 11 Å across.", "The LO–TO splitting is from Born charges and ε∞ found by perturbation theory with r²SCAN.", "The sums over the modes are given whether or not the crystal survives to each temperature, and leave out anharmonicity and thermal expansion.", "An instability between the calculated wavevectors could be missed, as could a weak one to a uniform strain.", "The Debye temperature is that of a Debye spectrum with the same mean frequency, and can lie far from the usual one, which rests on the sound waves.", "Wavevectors q are in the reciprocal axes of the conventional cell.", "The remaining notes are on the crystal's structure and ground state.", "A real form can lie above another if it is made at high pressure or temperature. DFT can also misrank two forms, as r²SCAN puts rutile above anatase, and hcp Co above bcc.", "The gap in r²SCAN+rVV10 is typically 20 to 30% too narrow, by our tests."], "caution": "Some of these results are doubtful; see the notes after them.", "values": {"has_imaginary_modes": null, "highest_frequency_cm-1": 395, "optical_frequencies_at_gamma_cm-1": [14, 36, 38, 58, 58, 63, 64, 69, 73, 79, 84, 96, 99, 109, 118, 119, 123, 132, 133, 134, 135, 143, 143, 159, 161, 168, 172, 175, 178, 188, 190, 195, 195, 306, 308, 308, 313, 315, 319, 332, 333, 334, 334, 341, 345, 357, 358, 362, 372, 374, 375, 378, 381, 386, 387, 389, 391], "frequencies_at_zone_boundary_cm-1": {"q = (0, 0, 1/2)": [9, 9, 22, 29, 45, 47, 50, 51, 55, 62, 65, 76, 77, 86, 95, 101, 107, 120, 120, 122, 130, 134, 134, 137, 143, 144, 157, 162, 167, 174, 175, 178, 188, 190, 194, 195, 305, 307, 310, 313, 316, 319, 328, 332, 336, 338, 343, 344, 355, 360, 372, 372, 374, 375, 376, 383, 387, 388, 390, 391], "q = (0, 1/2, 0)": [26, 29, 39, 40, 42, 44, 52, 52, 57, 57, 65, 65, 89, 90, 94, 95, 114, 116, 116, 117, 124, 125, 130, 130, 154, 155, 157, 158, 171, 172, 175, 176, 192, 192, 196, 196, 310, 310, 316, 316, 322, 325, 334, 334, 343, 343, 345, 346, 358, 358, 361, 361, 376, 376, 379, 380, 388, 388, 391, 392], "q = (1/2, 1/2, 0)": [33, 35, 41, 48, 50, 54, 57, 60, 62, 66, 67, 69, 106, 110, 111, 112, 116, 117, 121, 122, 127, 129, 130, 133, 144, 145, 148, 153, 163, 163, 164, 165, 187, 187, 188, 188, 308, 308, 308, 313, 328, 330, 330, 332, 346, 349, 350, 351, 357, 358, 363, 363, 371, 373, 374, 374, 388, 390, 392, 393], "q = (1/2, 1/2, 1/2)": [35, 40, 40, 45, 50, 52, 55, 59, 62, 65, 66, 70, 108, 109, 109, 112, 117, 117, 122, 122, 126, 129, 131, 132, 144, 147, 149, 151, 163, 164, 165, 165, 186, 188, 188, 188, 305, 310, 310, 311, 327, 330, 330, 333, 346, 348, 349, 353, 357, 358, 362, 364, 371, 373, 373, 375, 388, 390, 392, 392], "q = (0, 1/2, 1/2)": [36, 37, 38, 40, 43, 43, 47, 47, 58, 58, 62, 63, 89, 89, 94, 95, 112, 114, 118, 119, 124, 124, 129, 131, 155, 156, 156, 157, 171, 172, 175, 176, 192, 192, 195, 195, 310, 310, 316, 316, 323, 323, 332, 333, 341, 341, 347, 348, 356, 356, 361, 361, 376, 376, 379, 380, 388, 388, 392, 392], "q = (1/2, 0, 1/2)": [37, 39, 41, 48, 53, 56, 59, 64, 67, 68, 73, 74, 86, 94, 99, 101, 117, 121, 123, 125, 128, 130, 132, 135, 150, 150, 158, 158, 161, 162, 168, 171, 172, 174, 193, 196, 305, 307, 313, 315, 326, 329, 338, 340, 340, 344, 349, 349, 357, 358, 360, 364, 370, 372, 374, 376, 386, 390, 392, 395], "q = (1/2, 0, 0)": [38, 40, 44, 47, 54, 55, 58, 65, 66, 68, 71, 74, 87, 93, 100, 100, 118, 121, 123, 124, 128, 129, 133, 135, 150, 150, 158, 158, 161, 162, 168, 171, 172, 174, 194, 196, 306, 306, 313, 316, 326, 329, 338, 339, 340, 344, 349, 349, 357, 358, 360, 364, 369, 373, 374, 376, 386, 390, 392, 395]}, "dispersion_cm-1": {"(ζ, 0, 0)": {"ζ = 0": [0, 0, 0, 14, 36, 38, 58, 58, 63, 64, 69, 73, 79, 84, 96, 99, 110, 118, 119, 123, 132, 133, 134, 135, 143, 143, 159, 162, 169, 173, 175, 178, 188, 191, 195, 198, 306, 308, 313, 315, 319, 330, 332, 333, 334, 341, 344, 345, 357, 360, 363, 372, 374, 375, 378, 381, 387, 387, 389, 392], "ζ = 1/4*": [15, 32, 40, 44, 48, 53, 57, 61, 63, 65, 68, 75, 83, 88, 99, 103, 109, 117, 119, 121, 123, 125, 137, 138, 142, 145, 160, 161, 166, 170, 173, 176, 181, 184, 194, 196, 306, 307, 314, 316, 322, 328, 334, 337, 339, 343, 346, 347, 355, 359, 362, 368, 371, 373, 376, 378, 386, 389, 391, 394], "ζ = 1/2": [38, 40, 44, 47, 54, 55, 58, 65, 66, 68, 71, 74, 87, 93, 100, 100, 118, 121, 123, 124, 128, 129, 133, 135, 150, 150, 158, 158, 161, 162, 168, 171, 172, 174, 194, 196, 306, 306, 313, 316, 326, 329, 338, 339, 340, 344, 349, 349, 357, 358, 360, 364, 369, 373, 374, 376, 386, 390, 392, 395]}, "(0, ζ, 0)": {"ζ = 0": [0, 0, 0, 14, 36, 38, 58, 58, 63, 64, 69, 73, 79, 84, 96, 99, 109, 118, 119, 124, 132, 133, 134, 135, 143, 145, 159, 161, 168, 173, 175, 178, 188, 191, 195, 195, 308, 308, 313, 315, 317, 332, 333, 333, 334, 341, 343, 345, 357, 358, 366, 373, 374, 375, 378, 381, 387, 387, 389, 391], "ζ = 1/4*": [15, 21, 26, 29, 34, 44, 54, 55, 59, 62, 66, 72, 82, 89, 96, 96, 109, 117, 119, 123, 127, 128, 129, 134, 148, 150, 157, 161, 169, 174, 174, 177, 189, 193, 194, 196, 308, 311, 314, 317, 317, 329, 333, 335, 336, 343, 344, 347, 354, 359, 364, 367, 375, 377, 378, 381, 387, 388, 390, 391], "ζ = 1/2": [26, 29, 39, 40, 42, 44, 52, 52, 57, 57, 65, 65, 89, 90, 94, 95, 114, 116, 116, 117, 124, 125, 130, 130, 154, 155, 157, 158, 171, 172, 175, 176, 192, 192, 196, 196, 310, 310, 316, 316, 322, 325, 334, 334, 343, 343, 345, 346, 358, 358, 361, 361, 376, 376, 379, 380, 388, 388, 391, 392]}, "(0, 0, ζ)": {"ζ = 0": [0, 0, 0, 14, 36, 38, 58, 58, 63, 64, 69, 73, 79, 84, 97, 99, 109, 118, 119, 124, 132, 133, 134, 135, 143, 143, 159, 161, 168, 173, 175, 178, 188, 191, 195, 195, 306, 308, 308, 313, 315, 319, 332, 333, 334, 334, 341, 345, 357, 358, 371, 372, 374, 375, 378, 381, 387, 388, 389, 391], "ζ = 1/4*": [4, 12, 14, 24, 36, 41, 55, 59, 60, 61, 66, 75, 77, 85, 95, 100, 108, 119, 119, 123, 131, 133, 134, 136, 143, 144, 158, 162, 167, 174, 175, 178, 188, 190, 194, 195, 306, 307, 309, 313, 315, 319, 330, 332, 335, 337, 342, 345, 355, 360, 371, 372, 374, 375, 377, 382, 387, 388, 390, 391], "ζ = 1/2": [9, 9, 22, 29, 45, 47, 50, 51, 55, 62, 65, 76, 77, 86, 95, 101, 107, 120, 120, 122, 130, 134, 134, 137, 143, 144, 157, 162, 167, 174, 175, 178, 188, 190, 194, 195, 305, 307, 310, 313, 316, 319, 328, 332, 336, 338, 343, 344, 355, 360, 372, 372, 374, 375, 376, 383, 387, 388, 390, 391]}}, "density_of_states": {"bin_width_cm-1": 20, "percent_of_modes": [1, 4, 9, 7, 4, 7, 9, 6, 8, 6, 0, 0, 0, 0, 0, 7, 7, 10, 9, 7]}, "mean_frequency_cm-1": 208, "mean_frequency_by_element_cm-1": {"As": 168, "S": 235}, "debye_temperature_of_the_mean_frequency_K": 399, "widest_gap_cm-1": 106, "branch_groups": [{"branches": 36, "range_cm-1": [0, 198], "kinetic_energy_percent": {"As": 50, "S": 50}}, {"branches": 24, "range_cm-1": [304, 395], "kinetic_energy_percent": {"S": 75, "As": 25}}], "zero_point_energy_meV_per_atom": 38.7, "vibrational_free_energy_meV_per_atom": {"50 K": 38, "100 K": 33, "200 K": 14, "298 K": -14, "600 K": -144, "1000 K": -374}, "vibrational_entropy_J_per_K_mol_atoms": {"50 K": 4.9, "100 K": 12.0, "200 K": 23.8, "298 K": 32.3, "600 K": 48.8, "1000 K": 61.3}, "isochoric_heat_capacity_J_per_K_mol_atoms": {"50 K": 7.3, "100 K": 13.5, "200 K": 20.1, "298 K": 22.4, "600 K": 24.3, "1000 K": 24.7}, "isochoric_specific_heat_at_298_K_J_per_g_K": 0.456, "mean_on_site_force_constant_N_per_m": {"As": 183, "S": 133}, "rms_displacement_along_one_axis_at_298_K_Å": null, "rms_displacement_along_one_axis_at_0_K_Å": null, "rms_displacement_by_axis_at_298_K_Å": null}, "measured": ["Measured on As2S3 (amorphous): Debye temperature 450 K (calorimetric, glass, from Cp-T curves up to Tg, ±50 K, heat capacity curves).", "Measured on As2S3 (amorphous): Debye temperature 165 K (low-temperature limit).", "Measured on As2S3 (phase not stated): heat capacity 116.3 J/(mol K), or 23.26 J/(K·mol of atoms) (298 K).", "Measured on As2S3 (amorphous): heat capacity 112 J/(mol K).", "Measured on As2S3 (P21/c): heat capacity 116.3 J/(mol K), or 23.26 J/(K·mol of atoms) (298.15 K, evaluated compilation).", "Measured on As2S3 (orpiment, P21/c): standard entropy 163.6 J/(mol K) (298.15 K).", "Measured on As2S3 (phase not stated): standard entropy 164 J/(mol K) (298 K).", "Measured on As2S3 (phase not stated): standard entropy 163.6 J/(mol K) (298 K)."], "structure": {"cell": {"a": 5.759, "b": 8.807, "c": 10.266, "alpha": 77.9, "beta": 76.19, "gamma": 89.85}, "sites": [["As", "2i", 0.0648, 0.1369, 0.3318], ["As", "2i", 0.1881, 0.8271, 0.1626], ["As", "2i", 0.3766, 0.6764, 0.8339], ["As", "2i", 0.3911, 0.3616, 0.6723], ["S", "2i", 0.0543, 0.2759, 0.6262], ["S", "2i", 0.0985, 0.0804, 0.1213], ["S", "2i", 0.2475, 0.4236, 0.881], ["S", "2i", 0.2427, 0.3802, 0.2523], ["S", "2i", 0.311, 0.7761, 0.6228], ["S", "2i", 0.4986, 0.1182, 0.7556]], "relaxed_in": "r²SCAN+rVV10", "starting_structure": "a measured one from the Crystallography Open Database"}, "ground_state": {"method": "r²SCAN+rVV10", "program": "dft", "energy_above_hull_meV_per_atom": 6, "magnetic_order": "none"}, "notes_on_the_results": {"notes": ["No mode is imaginary at the wavevectors that were calculated. Between them the interpolation dips to 7i cm⁻¹ in a few modes, which is probably its own error. Calculated directly at q = (1/8, 1/8, 0), where it gave 5i, the lowest mode is 10 cm⁻¹.", "The mode of 9 cm⁻¹ at q = (0, 0, 1/2) is within the calculation's noise of zero, and so might be imaginary.", "The optical frequencies at Γ are without the shift of the longitudinal modes, which takes none above the highest.", "The zone's boundary is listed only where a wave doubles the cell. The softest mode there has 62% of its kinetic energy on As and 38% on S, and moves the atoms mostly along a.", "The displacements are unsettled and may be far off, and the sums at 50 to 200 K are less sure than the rest, since they rest on the longest waves, which the interpolation makes too soft.", "The dispersion's lines are in the reciprocal axes of the conventional cell, and run from Γ up to the wave that doubles the primitive cell. A point with * is interpolated, which is least sure for the lowest branches, and can make a real mode imaginary. At ζ = 0 the longitudinal modes have their shift for that direction. Here the interpolation may well make the lowest modes too soft.", "The remaining notes are on the crystal's structure and ground state.", "The crystal lies 6 meV per atom above another structure of this formula, a measured one (COD 9008211) in space group P2_1/c."]}, "run_times": {"this_property": ["r²SCAN+rVV10 single point, 302 runs: from 17 s (20 atoms, 72 k-points) to 6.3 min (160 atoms, 9 k-points) on 16 vCPUs (AMD EPYC), summing to 6.5 h.", "r²SCAN DFPT permittivity and Born charges with their ground state (20 atoms, 36 k-points, further k-points of its own for the field's response): 44 s on 16 vCPUs (AMD EPYC).", "phonopy, phonon spectrum and thermal properties from given force constants (20 atoms): 7 s on 4 vCPUs (AMD EPYC).", "phonopy, phonon density of states from given force constants (20 atoms): 3 s on 4 vCPUs (AMD EPYC).", "phonopy, phonon dispersion from given force constants (20 atoms): 2 s on 4 vCPUs (AMD EPYC).", "Together these used 104 vCPU-hours."]}}